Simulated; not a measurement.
{"formula": "LaCr4Al8", "space_group": "I4/mmm", "property": "phonon spectrum", "method": {"name": "harmonic phonons by finite displacements in r²SCAN", "program": "The DFT code for the forces and phonopy 4.13 for the interpolation, with our own scripts for the force constants and sums", "known_error": "In our tests on crystals that r²SCAN makes magnetic metals, the highest optical frequency at Γ, without any longitudinal shift, was typically 4% from the measured one and at worst 19% (12 crystals), but it gave a stable ferromagnet (hcp Co) a large imaginary mode in two programs."}, "notes": ["The force constants are from frozen waves at 8 distinct wavevectors, on a superlattice that is at least 18 Å across.", "The electrons are smeared by 0.15 eV, which weakens any anomaly that comes from the Fermi surface.", "The sums over the modes are given whether or not the crystal survives to each temperature, and leave out anharmonicity, thermal expansion, the electrons' part and the spins' part.", "The k-points can move a metal's low modes far: in our tests a denser mesh raised one by half in one metal, and made a large imaginary one real in another.", "An instability that the Fermi surface causes between the calculated wavevectors could be missed, as could a weak one to a uniform strain.", "The Debye temperature is that of a Debye spectrum with the same mean frequency, and can lie far from the usual one, which rests on the sound waves.", "The dispersion's lines are in the reciprocal axes of the conventional cell, and run from Γ up to the wave that doubles the primitive cell. A point with * is interpolated, which is least sure for the lowest branches, and can make a real mode imaginary.", "Wavevectors q are in the reciprocal axes of the conventional cell. After ≡ comes the shortest equivalent one.", "The remaining notes are on the crystal's structure and ground state.", "r²SCAN puts the magnetic metals Cr, Fe and Co too low in energy beside many of their compounds, so one that has been made can seem unstable, most of all where that element is among its competing phases.", "r²SCAN can give a metal moments that are too large, or that the real one lacks, and can choose the wrong order."], "values": {"has_imaginary_modes": false, "highest_frequency_cm-1": 383, "optical_frequencies_at_gamma_cm-1": [130, 130, 132, 164, 176, 176, 177, 187, 187, 190, 190, 197, 197, 212, 215, 217, 217, 219, 222, 232, 241, 241, 248, 262, 287, 287, 310, 310, 312, 317, 319, 321, 324, 330, 368, 368], "frequencies_at_zone_boundary_cm-1": {"q = (1/2, 1/2, 0)": [92, 98, 117, 122, 128, 137, 142, 153, 176, 178, 180, 181, 182, 188, 193, 205, 207, 210, 212, 219, 221, 224, 226, 228, 236, 257, 275, 292, 304, 304, 307, 312, 315, 318, 321, 336, 337, 359, 365], "q = (0, 0, 1) ≡ (1, 0, 0)": [96, 103, 103, 112, 120, 120, 145, 176, 180, 180, 180, 187, 187, 188, 197, 201, 209, 220, 220, 221, 228, 228, 230, 230, 256, 260, 280, 280, 283, 284, 303, 316, 318, 325, 325, 326, 326, 351, 383], "q = (1/2, 0, 1/2)": [97, 106, 114, 142, 146, 147, 157, 158, 160, 164, 184, 185, 186, 190, 197, 204, 208, 213, 219, 225, 227, 230, 233, 239, 242, 265, 268, 277, 285, 292, 298, 302, 303, 322, 326, 339, 352, 353, 357]}, "dispersion_cm-1": {"(ζ, 0, 0)": {"ζ = 0": [0, 0, 0, 130, 130, 132, 164, 176, 176, 177, 187, 187, 190, 190, 197, 197, 212, 215, 217, 217, 219, 222, 232, 241, 241, 248, 262, 287, 287, 310, 310, 312, 317, 319, 321, 324, 330, 368, 368], "ζ = 1/2*": [65, 75, 109, 128, 129, 138, 143, 160, 175, 178, 182, 185, 188, 189, 191, 203, 206, 214, 215, 219, 220, 229, 229, 234, 239, 255, 273, 291, 293, 300, 310, 311, 315, 322, 323, 326, 343, 351, 374], "ζ = 1": [96, 103, 103, 112, 120, 120, 145, 176, 180, 180, 180, 187, 187, 188, 197, 201, 209, 220, 220, 221, 228, 228, 230, 230, 256, 260, 280, 280, 283, 284, 303, 316, 318, 325, 325, 326, 326, 351, 383]}, "(ζ, ζ, 0)": {"ζ = 0": [0, 0, 0, 130, 130, 132, 164, 176, 176, 177, 187, 187, 190, 190, 197, 197, 212, 215, 217, 217, 219, 222, 232, 241, 241, 248, 262, 287, 287, 310, 310, 312, 317, 319, 321, 324, 330, 368, 368], "ζ = 1/4*": [56, 61, 80, 130, 131, 135, 148, 172, 175, 180, 183, 183, 184, 189, 196, 204, 211, 214, 214, 217, 217, 220, 231, 235, 238, 254, 269, 295, 297, 297, 307, 315, 317, 321, 321, 330, 334, 364, 367], "ζ = 1/2": [92, 98, 117, 122, 128, 137, 142, 153, 176, 178, 180, 181, 182, 188, 193, 205, 207, 210, 212, 219, 221, 224, 226, 228, 236, 257, 275, 292, 304, 304, 307, 312, 315, 318, 321, 336, 337, 359, 365]}, "(0, 0, ζ)": {"ζ = 0": [0, 0, 0, 130, 130, 132, 164, 176, 176, 177, 187, 187, 190, 190, 197, 197, 212, 215, 217, 217, 219, 222, 232, 241, 241, 248, 262, 287, 287, 310, 310, 312, 317, 319, 321, 324, 330, 368, 368], "ζ = 1/2*": [102, 104, 104, 146, 146, 155, 156, 157, 165, 165, 181, 186, 190, 190, 196, 203, 203, 205, 218, 226, 226, 233, 233, 241, 242, 261, 271, 286, 286, 290, 291, 310, 310, 318, 324, 341, 350, 350, 354], "ζ = 1": [96, 103, 103, 112, 120, 120, 145, 176, 180, 180, 180, 187, 187, 188, 197, 201, 209, 220, 220, 221, 228, 228, 230, 230, 256, 260, 280, 280, 283, 284, 303, 316, 318, 325, 325, 326, 326, 351, 383]}}, "density_of_states": {"bin_width_cm-1": 20, "percent_of_modes": [0, 0, 0, 1, 3, 4, 5, 6, 9, 10, 13, 11, 3, 4, 8, 8, 7, 5, 2, 0]}, "mean_frequency_cm-1": 227, "mean_frequency_by_element_cm-1": {"La": 119, "Cr": 206, "Al": 252}, "debye_temperature_of_the_mean_frequency_K": 436, "widest_gap_cm-1": 0, "zero_point_energy_meV_per_atom": 42.3, "vibrational_free_energy_meV_per_atom": {"50 K": 42, "100 K": 40, "200 K": 28, "298 K": 7, "600 K": -102, "1000 K": -304}, "vibrational_entropy_J_per_K_mol_atoms": {"50 K": 1.1, "100 K": 5.9, "200 K": 17.0, "298 K": 25.5, "600 K": 42.0, "1000 K": 54.5}, "isochoric_heat_capacity_J_per_K_mol_atoms": {"50 K": 3.2, "100 K": 11.5, "200 K": 19.8, "298 K": 22.4, "600 K": 24.3, "1000 K": 24.7}, "isochoric_specific_heat_at_298_K_J_per_g_K": 0.518, "mean_on_site_force_constant_N_per_m": {"La": 129, "Cr": 141, "Al": 108}, "rms_displacement_along_one_axis_at_298_K_Å": {"La": 0.069, "Cr": 0.069, "Al": 0.081}, "rms_displacement_along_one_axis_at_0_K_Å": {"La": 0.033, "Cr": 0.042, "Al": 0.052}, "rms_displacement_by_axis_at_298_K_Å": {"La": {"c": 0.072, "perpendicular to c": 0.068}, "Cr": {"c": 0.069, "perpendicular to c": 0.069}, "Al": {"c": 0.085, "perpendicular to c": 0.078}}}, "structure": {"cell": {"a": 9.152, "c": 5.23}, "sites": [["La", "2a", 0, 0, 0], ["Cr", "8f", 0.25, 0.25, 0.25], ["Al", "8i", 0.3519, 0, 0], ["Al", "8j", 0.2709, 0.5, 0]], "relaxed_in": "r²SCAN", "starting_structure": "a calculated one from the Materials Project"}, "ground_state": {"method": "r²SCAN", "program": "dft", "energy_above_hull_meV_per_atom": 9, "magnetic_order": "antiferromagnetic"}, "notes_on_the_results": {"notes": ["The zone's boundary is listed only where a wave doubles the cell. The softest mode there has 56% of its kinetic energy on La, 24% on Al and 20% on Cr, and moves the atoms mostly along c. La moves furthest.", "The spectrum has no gap wider than 6 cm⁻¹.", "The forces are those of its calculated antiferromagnetic order at 0 K."]}, "run_times": {"this_property": ["r²SCAN single point, 46 runs (spin-polarised): from 43 s (26 atoms, 192 k-points) to 15 min (78 atoms, 64 k-points) on 16 vCPUs, summing to 4.4 h.", "r²SCAN single point, 17 runs (156 atoms, 32 k-points, spin-polarised): 8.8 to 16 min each on 32 vCPUs (AMD EPYC), summing to 3.4 h.", "phonopy, phonon spectrum and thermal properties from given force constants (13 atoms): 2 s on 4 vCPUs (AMD EPYC).", "phonopy, phonon density of states from given force constants (13 atoms): 2 s on 4 vCPUs (AMD EPYC).", "phonopy, phonon dispersion from given force constants (13 atoms): 1 s on 4 vCPUs (AMD EPYC).", "Together these used 177 vCPU-hours."]}}